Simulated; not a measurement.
{"formula": "Zr4AuC3", "space_group": "P6_3/mmc", "property": "magnetic ground state among collinear orders", "method": {"name": "r²SCAN", "program": "dft", "known_error": "On metals with no moment on V to Ni or in an f shell in our tests, it told rightly whether a magnet has a net moment or is an antiferromagnet in 4 of 7, gave moments to 7 of 18 that have no magnetic order, and made weak magnets' moments several times too large. Its competing phases and elements may have used any of our builds. Put on one zero, their energies agreed within 0.13 meV per atom in nine of ten, but about one magnetic run in fifty ended in another state."}, "notes": ["The moments are spins alone, and a site's is that within a sphere whose radius is about 0.4 of its atom's shortest bond.", "A label such as Zr1 counts that element's sites, in the structure's order.", "The values with spin–orbit coupling rest on a further run, with no atom moved and the spins started along c. All the others leave it out.", "This is the lowest state found from seven collinear starts."], "caution": "Some of these results are doubtful; see the notes after them.", "values": {"magnetic_order": "ferromagnetic", "kind_of_order_is_decided_in_this_method": false, "net_moment_μB_per_formula_unit": 0.51, "magnetisation_T": 0.049, "site_moments_μB": {"Zr1": 0.05, "Au": 0.04}, "spin_polarisation_at_fermi_level_percent": -13, "with_spin_orbit": {"net_spin_moment_μB_per_formula_unit": 0.0}, "without_it_on_the_same_k_points": {"net_spin_moment_μB_per_formula_unit": 0.49}}, "structure": {"cell": {"a": 3.357, "c": 24.67}, "sites": [["Zr", "4e", 0, 0, 0.1604], ["Zr", "4f", "1/3", "2/3", 0.0531], ["Au", "2c", "1/3", "2/3", 0.25], ["C", "2a", 0, 0, 0], ["C", "4f", "1/3", "2/3", 0.6124]], "relaxed_in": "r²SCAN", "starting_structure": "a calculated one from the Open Quantum Materials Database"}, "ground_state": {"method": "r²SCAN", "program": "dft", "energy_above_hull_meV_per_atom": 10}, "notes_on_the_results": {"notes": ["Its moments are too faint for the states to be ranked, so the kind of order isn't decided.", "The polarisation is averaged over about 0.1 eV, and is negative since it favours the minority spin.", "DFT often gives a metal weak moments that the real one lacks, so this one's may not be real.", "Its states at the Fermi level have no value with spin–orbit coupling, since the ground state and the further runs with it and without it don't all have the same net moment, which may or may not be the coupling's doing.", "The moments vanish in a run with spin–orbit coupling, so the magnetic order that is given may exist only without it."]}}